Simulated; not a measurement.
{"material": "amorphous As₈Se₅₆Te₃₆", "family": "infrared chalcogenide glasses", "design": {"base": "Se", "second": "Te", "second_percent": 36, "third": "As", "third_percent": 8, "fourth": null, "fourth_percent": 0}, "nominal_atomic_percent": {"As": 8.0, "Se": 56.0, "Te": 36.0}, "method": "One cell of this glass, which learned potentials quenched from the melt and DFT then relaxed. One cell's values scatter about the glass's. The melts were cooled under a load, which was chosen to bring six trial glasses near their measured densities. So fast a quench leaves more disorder than a real glass has, and the composition may really crystallise or unmix. VASP then calculated the cells in r²SCAN+rVV10 at one k-point, without spin. A cell counts as relaxed if no force is over 0.15 eV/Å. A learned potential proposes how the ions follow a strain or a field, and directions in which it slides are pinned. That can leave one cell's modulus a fifth too high. The moduli are Voigt's averages, an upper bound. Neighbours are counted within 0.4 Å of the sum of their covalent radii but not across four-membered rings, and their means are over the atoms. The mean bond length averages each kind of bond's median. The formation energy is from the elements' crystals and molecules, whose runs had their own cutoff and k-meshes, with no correction. The electrons' responses are plain r²SCAN's. The spectrum is of independent electrons on a finer mesh, with the empty bands raised by HSE06's shift. Tauc's line is fitted where α is 100,000 to 400,000 per cm. The index is at 1550 nm, from that spectrum alone. The index leaves out the defects' absorption, below the Tauc gap or under 0.25 eV in r²SCAN. A nearly gapless cell's index can be a fifth from the others'.", "check_against_measurements": {"summary": "Against measurements on chalcogenide films and glasses, this method's mean error, and its root-mean-square error in a change, were: density 3% low and 4% (32 cases, and 1 with no value); Young's modulus 14% low and 20% (32 cases); index 7% high and 11% (18 cases); dielectric constant κ 4% high and 24% (8 cases, and 2 with no value); Tauc gap 22% low and 29% (27 cases). Over amorphous materials of all sorts, they were 1% high and 2% for 50 bond lengths, and 1% high and 13% for 53 coordination numbers. Between like materials the Tauc gap did no better than predicting no change. There were too few cases to judge dielectric constant κ. No formation energy or thermal conductivity was compared.", "properties": {"density": {"bar": "met", "least_change_taken_as_resolved": "10%"}, "Young's modulus": {"bar": "missed, with an error in a change of 20%, against a bar of 13% and 44% for predicting no change", "least_change_taken_as_resolved": "22%"}, "refractive index": {"bar": "missed, with an error in a change of 11%, against a bar of 3.5% and 22% for predicting no change", "least_change_taken_as_resolved": "13%"}, "mean bond length": {"bar": "missed, with an error in a change of 2.7% among films, against a bar of 2% and 22% for predicting no change", "least_change_taken_as_resolved": "4%"}, "mean coordination number": {"bar": "missed, with an error in a change of 13% (15% among films), against a bar of 10% and 69% for predicting no change", "least_change_taken_as_resolved": "17%"}}, "failed": {"Tauc gap, between like materials": "an error in a change of 29%, against a bar of 9% and 24% for predicting no change"}}, "atoms_in_the_cell": {"As": 8, "Se": 56, "Te": 36}, "density_g_per_cm3": 4.85, "youngs_modulus_gpa": 16.049, "mean_coordination": 2.18, "mean_bond_length_angstrom": 2.547, "formation_energy_ev_per_atom": 0.079, "bulk_modulus_gpa": 12.091, "shear_modulus_gpa": 6.275, "failures": [], "structure_from_the_learned_potential": {"cubic_cell_side_angstrom": 14.765, "positions_angstrom": {"As": [[2.613, 8.602, 13.034], [3.646, 3.972, 13.742], [8.651, 0.211, 9.72], [11.677, 5.597, 12.407], [7.196, 1.156, 6.91], [13.453, 0.691, 8.042], [14.725, 8.68, 9.506], [10.458, 2.347, 11.335]], "Se": [[0.473, 6.696, 10.805], [3.821, 7.332, 14.715], [5.508, 13.31, 0.883], [14.74, 2.929, 2.82], [13.868, 13.959, 11.868], [8.118, 6.7, 1.766], [11.894, 14.068, 10.493], [9.359, 8.827, 8.124], [2.179, 13.685, 13.216], [3.361, 7.829, 4.902], [8.02, 2.342, 0.625], [3.124, 2.056, 8.732], [8.704, 13.983, 6.552], [0.039, 2.089, 6.483], [7.691, 8.437, 6.514], [3.356, 6.345, 6.712], [12.684, 13.89, 6.513], [6.79, 12.66, 11.199], [9.789, 2.276, 9.002], [1.811, 2.517, 14.139], [4.827, 4.073, 1.153], [7.338, 5.699, 14.556], [10.139, 1.462, 0.029], [11.446, 10.482, 6.022], [11.346, 9.531, 1.154], [9.974, 8.964, 13.938], [1.507, 10.857, 7.223], [0.19, 10.382, 11.203], [10.987, 10.383, 10.64], [9.563, 4.408, 12.24], [9.666, 9.741, 2.773], [0.585, 14.118, 8.863], [4.468, 9.762, 11.844], [8.263, 8.358, 11.674], [6.286, 10.967, 3.597], [6.361, 0.585, 9.064], [8.457, 1.148, 11.964], [12.297, 7.257, 7.205], [10.744, 1.707, 5.403], [5.016, 2.391, 12.535], [5.262, 0.625, 5.602], [3.498, 4.111, 9.742], [13.264, 11.188, 4.568], [7.096, 2.75, 4.163], [12.218, 5.593, 10.052], [2.161, 9.056, 8.609], [4.654, 4.534, 5.943], [3.942, 2.456, 2.587], [11.846, 1.931, 1.654], [7.796, 11.23, 9.526], [5.57, 3.934, 10.844], [4.719, 11.185, 13.761], [4.808, 12.666, 3.053], [2.761, 6.946, 11.261], [1.86, 14.287, 3.196], [9.85, 13.26, 1.38]], "Te": [[9.165, 6.896, 9.83], [8.555, 12.763, 13.03], [8.544, 6.075, 5.827], [13.492, 3.734, 12.924], [13.168, 3.975, 7.042], [1.463, 13.995, 5.73], [7.218, 12.019, 7.181], [1.702, 6.509, 3.016], [1.485, 1.052, 10.509], [2.267, 11.58, 14.677], [4.014, 13.317, 6.586], [7.031, 0.827, 2.429], [11.972, 12.005, 8.943], [7.889, 10.411, 14.338], [13.762, 3.445, 10.077], [11.966, 12.57, 0.1], [0.11, 4.893, 1.069], [3.374, 0.44, 0.161], [12.292, 5.987, 1.433], [12.159, 5.206, 4.029], [0.482, 9.694, 5.125], [10.28, 12.101, 3.638], [6.769, 4.674, 7.4], [0.693, 8.911, 1.797], [6.063, 7.467, 13.114], [5.077, 9.233, 1.953], [11.415, 7.997, 4.905], [2.092, 3.465, 4.113], [6.019, 7.064, 3.306], [13.012, 0.353, 14.003], [14.743, 7.618, 14.23], [12.308, 0.3, 3.675], [14.591, 13.11, 2.113], [14.65, 6.326, 6.824], [12.827, 9.649, 12.379], [9.6, 3.517, 4.029]]}}, "structure_relaxed_by_dft": {"cubic_cell_side_angstrom": 14.876, "positions_angstrom": {"As": [[2.854, 8.821, 13.208], [3.977, 4.115, 13.824], [8.474, 0.044, 9.702], [11.758, 5.489, 12.587], [6.863, 0.955, 6.845], [13.248, 0.868, 7.911], [0.091, 8.753, 9.728], [10.533, 2.252, 11.153]], "Se": [[0.705, 6.823, 11.087], [3.91, 7.512, 0.127], [6.078, 14.106, 1.516], [0.027, 2.987, 2.605], [14.278, 13.977, 12.29], [8.198, 6.721, 1.896], [11.918, 14.104, 11.415], [9.511, 9.07, 8.131], [2.24, 13.639, 12.787], [3.583, 8.024, 5.064], [8.386, 2.052, 0.5], [2.751, 2.238, 8.637], [7.978, 13.691, 6.386], [14.495, 2.221, 6.329], [7.843, 8.565, 6.522], [3.438, 6.384, 6.766], [12.187, 14.181, 6.496], [6.682, 12.757, 11.321], [9.801, 1.974, 8.87], [2.038, 2.672, 13.855], [5.013, 3.643, 1.151], [7.334, 5.511, 0.055], [10.5, 1.239, 14.807], [11.896, 10.671, 6.096], [11.683, 9.696, 1.139], [9.739, 8.523, 13.428], [1.447, 11.05, 7.506], [0.137, 10.542, 11.38], [11.078, 10.382, 10.747], [9.685, 4.433, 11.887], [10.021, 9.837, 2.774], [0.215, 14.306, 8.737], [4.703, 10.111, 12.237], [8.228, 8.023, 11.573], [6.577, 11.116, 3.798], [6.178, 0.62, 9.107], [8.571, 0.998, 11.926], [12.522, 7.505, 7.348], [10.551, 1.914, 5.348], [5.567, 2.804, 12.601], [4.744, 0.873, 5.71], [3.211, 4.148, 9.908], [13.689, 11.266, 4.678], [6.979, 2.691, 3.885], [12.735, 5.941, 10.403], [2.278, 9.317, 8.872], [4.748, 4.591, 5.97], [3.777, 1.962, 2.26], [11.937, 2.054, 1.646], [7.647, 11.283, 9.648], [5.441, 4.122, 10.645], [4.864, 11.443, 14.187], [5.214, 12.948, 3.372], [3.044, 7.262, 11.393], [1.598, 13.468, 2.958], [9.642, 12.955, 1.49]], "Te": [[9.504, 6.984, 9.669], [8.639, 12.559, 12.934], [8.692, 6.206, 5.875], [13.51, 3.598, 13.061], [13.207, 4.283, 7.187], [1.075, 14.076, 5.453], [6.565, 11.837, 7.455], [1.981, 6.623, 3.176], [1.174, 1.068, 10.41], [2.395, 11.906, 14.688], [3.527, 13.581, 6.517], [7.91, 0.718, 2.698], [11.977, 12.389, 9.558], [8.086, 10.211, 14.339], [13.691, 3.501, 10.132], [11.524, 12.107, 14.867], [0.295, 5.11, 1.088], [2.836, 0.433, 14.767], [12.631, 6.291, 1.497], [12.182, 5.281, 4.022], [0.756, 9.764, 5.345], [10.574, 12.213, 3.78], [6.894, 4.703, 7.347], [1.079, 9.023, 2.017], [6.022, 7.142, 13.484], [5.314, 9.455, 2.163], [11.613, 8.191, 5.026], [2.178, 3.065, 3.937], [6.104, 7.148, 3.409], [13.741, 0.363, 14.501], [0.169, 7.967, 14.498], [12.129, 0.433, 3.834], [14.2, 13.171, 1.596], [14.84, 6.556, 6.865], [12.921, 9.73, 12.542], [9.644, 3.771, 3.847]]}}, "run_times": ["melt and quench on a learned NEP in LAMMPS, and an anneal on PET-MAD-S 1.6, 6 runs (100 atoms): 935 to 1,056 s each on 4 vCPUs (AMD EPYC).", "r²SCAN+rVV10 relaxation in VASP, 6 runs (100 atoms): 1,046 to 4,254 s each on 16 vCPUs (AMD EPYC).", "r²SCAN response to a field in VASP (100 atoms): 9,518 s on 16 vCPUs (AMD EPYC).", "r²SCAN+rVV10 force constants in VASP (100 atoms): 1,578 s on 16 vCPUs (AMD EPYC).", "r²SCAN+rVV10 elastic constants in VASP, 5 runs (100 atoms): 1,045 to 3,272 s each on 16 vCPUs (AMD EPYC).", "HSE06 levels in VASP, 4 runs (100 atoms): 283 to 1,897 s each on 16 vCPUs (AMD EPYC).", "r²SCAN optical spectrum in VASP, 4 runs (100 atoms): 604 to 1,209 s each on 16 vCPUs (AMD EPYC, Intel Xeon).", "r²SCAN response to a field in VASP, with no result, 3 runs: 113 to 198 s each on 16 vCPUs (AMD EPYC).", "r²SCAN+rVV10 elastic constants in VASP, with no result: 314 s on 16 vCPUs (AMD EPYC)."]}